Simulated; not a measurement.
{"film": "amorphous In–Al–Zn oxide (In:Al:Zn = 3:1:2)", "defect": "one added H", "series": "Added H atoms in amorphous In–Al–Zn oxide (In:Al:Zn = 3:1:2), from site to site", "method": "Plane-wave PAW DFT in our DFT code, at the one k-point (¼, ¼, ¼) and at the film's own fixed lattice. r²SCAN found the structures, with the middle of a smooth cutoff at 330 eV in the searches and then at 540 eV. HSE06, DD-PBE0 and HISS are single points at those structures, at 510 eV. DD-PBE0 has 1/ε∞ = 0.274 of exact exchange, by the film's calculated ε∞, and HISS is a double range-separated hybrid. An even number of electrons was relaxed without spin, and then tested for a lower magnetic state in r²SCAN, but in the hybrids only at saddles with a narrow gap. \"HSE06, relaxed\" is no single point, but has each structure converged again in HSE06. At each charge DFT relaxed starting structures about the site, and for a full shell that stayed there a learned potential proposed more. The lowest form at the site was taken, which needn't be the lowest in the cell. Where hops were searched, it then settled, step by step, into any lower minimum that it reaches with its electrons kept, either over less than 0.2 eV or, if that minimum is no hop away, by a way no higher than its lowest hop. Values are for the settled form unless they say otherwise. H was searched throughout one sphere, of radius 3.5 Å about an O, so its forms lie at different places. At +1 it's a hydroxyl. At −1 it was searched as H⁻ on metal, and separately as a hydroxyl beside two electrons that metals trap within 4.2 Å of the H, and a level takes the lower of those in each method unless it says otherwise. That second search mostly began by drawing two metals together as the O between them made way, or by making room for a lone pair on any Sn, Sb or Ge. It had no learned potential, hops or settling, so how fast its form arises is unknown, and charge 0 wasn't started from it. A hop moves an O or H by over 1.5 Å to another site, or changes what an H is bonded to. It keeps any trapped electrons at every minimum and saddle on its way, and in r²SCAN has a barrier back of at least 0.15 eV. Its barrier is r²SCAN's highest saddle over the start, with no zero-point energy or correction for images. Where it has several, those within 0.1 eV of that one were tested too, and some lower ones, as where its prefactor is large. Its rate adds the waiting time over any of them that lengthens the wait by a quarter or more in some method. An untested one may still be the slowest. A rate is along that one way, and counts no time in any minimum but the start. A hop's end may fall further. A single hop may be undone, so these aren't the activation energies of diffusion. Climbing-image nudged elastic bands (NEBs) ran towards the likeliest neighbouring minima. A saddle was sought at each hump, and any that converged was relaxed down both sides, until saddles, or NEBs with no hump, joined the two ends, or a few rounds had run. The lowest hops found are given, with each sort of end in turn. Rates are from harmonic transition-state theory with quantum modes and no thermal expansion, times Skodje and Truhlar's tunnelling factor for a parabolic barrier. A prefactor is one saddle's rate divided by exp(−barrier/kT), so it includes the zero-point energy, which the barrier leaves out. Every method's rate has r²SCAN's prefactor, in which any other mode within 15 cm⁻¹ of zero counts as 15. The modes are the whole cell's, at the lower cutoff. Structures and charges are r²SCAN's. A metal counts as bonded to O and to H within 2.65 and 2.45 Å for In, 2.35 and 2.2 Å for Al and 2.5 and 2.25 Å for Zn. A bond to O is broken or made if it passes that by 0.15 Å on both sides. Coordinates are in Å from the O, the vacant site, the H or the middle of two H.", "film's_making": "The film is modelled by 6 cubic and periodic cells of 154 atoms, with no surface and no hydrogen of their own. They're fully oxidised (In at +3, Al at +3, Zn at +2), so no cation dopes them, and they have no carriers. A learned potential cooled each from a melt, at 30 K/ps from 1,900 to 700 K, at no pressure. Its cations began mixed at random, and cells so small can't show whether they would separate. r²SCAN relaxed the cells to zero pressure, though a cube keeps a shear stress, mostly of 1 to 2 GPa, and aged them: it put a vacancy (neutral, and +2) or a proton at each O, or a hydride beside each metal atom, relaxed, undid that and relaxed again, and kept forms that were over 0.04 eV lower with no O–O or metal–metal bond. A wider search can still find lower ones. A sputtered or ALD film isn't made so, and its structure may differ.", "known_errors": "A random sample of defects was repeated, across some tens of amorphous oxides of In or Sn with various other cations. At the same structures, 55 r²SCAN barriers differed in VASP by 0.04 eV (root mean square; 5% of their mean). Against the RPA at the same structures, 227 barriers differed by 14% of their mean in r²SCAN, 8% in HSE06, 7% in DD-PBE0 and 18% in HISS (root mean squares). On average r²SCAN's were 7% lower, and HISS's 7% higher. The following tests are of the same methods in amorphous In–Ga–Zn oxides, and not in this film. At 34 sites r²SCAN's search was repeated with twice the effort and another seed. Of their 50 lowest barriers, 37 stayed within 0.05 eV. The rest moved by a median of 24%, and three several-fold, mostly as the defect began in another form. At the full cutoff and with opposite finite differences, 12 hops' r²SCAN prefactors moved by 0.08 of a decade (root mean square; 20%), but the harmonic approximation itself wasn't tested. Converged again in cells eight times as large, in r²SCAN at the lower cutoff, 61 barriers moved by 0.10 eV (root mean square; 12% of their mean), and most where the defect rearranges the film widely. Nine more had saddles whose filled level lay over r²SCAN's conduction edge or within 0.3 eV of it, and at least four of those ionised. Even with their electrons kept at the defect, the nine fell by 25% on average (17% in HSE06 at those structures), and two by over 75%. ", "lab_check": "Nothing that this method gives for defects in this film has been checked against measurements. Against six measured amorphous oxides with Sn or Mg, HSE06's gaps were on average 31% too narrow, and HISS's and DD-PBE0's 12 and 15% off (root mean squares). What follows is of the same method in oxides of In, Ga and Zn alone. We found no measurement of single hops in a film, or of H⁻'s, so only H⁺'s long-range diffusion was tested. For H⁺ in crystalline In₂O₃, HSE06's diffusivity at 450 °C was 6 times the measured one, within our bar of 30 times, but its activation energy was 44% (0.21 eV) too high, which misses our bar of 25%. In amorphous InGaZnO₄, HSE06's diffusivity (a geometric mean of eight cells) was off from four measured ones by a factor of 12 (from the logarithms' root mean square), within the bar of 30, being about 12 times too low at 100 °C and 19 times too high at 400. Its activation energy was 54% (0.44 eV) over the slope through those four, which misses the bar of 25%, and the other methods' were 46 to 68% over. The search was widened after the first comparison, in which HSE06 had a factor of 14 and 61%. The four are from one study, by way of a later paper's figure, of films rich in H whose ratio we took to be 1:1:1, and don't lie on one line: deuterium's slope up to 200 °C is 0.89 eV, and H's from 300 °C is 1.29. In crystalline ZnO, where we set no bar as measured slopes disagree, HSE06's diffusivity at 300 °C was about 85 times two measured ones, which traps may lower. Models of films' anneals and transistors' drift that were built on like calculations have missed their tests against measurements.", "cell": {"atoms": "In33 Al11 Zn22 O88", "side_Å": 12.61, "film's_density_g/cm³": 5.88}, "site": "cell 5, site 66, an O that was chosen at random, apart from its cell's others", "charges": [{"charge": "+1", "start": {"hydrogen_is": "a hydroxyl", "hydrogen": [{"nearest_O_Å": 0.971, "next_O_Å": 2.63, "between_those_O_Å": 3.41, "nearest_O's_metals": "Zn at 1.99 Å (4 O), In at 2.23 Å (6 O), In at 2.50 Å (7 O)", "Bader_charge_e": 0.59}]}, "search": "14 relaxations at neighbouring places, 33 NEBs and 43 saddles", "hops": [{"hop": "the proton moves to another O", "saddles_on_the_way": 2, "H_moves_Å": [2.45], "film's_change": {"furthest_move": "Zn by 1.84 Å", "move_over_0.5_Å": "1 Zn and 2 O", "bonds_broken": "1 In–O and 3 Zn–O", "bonds_made": "2 Zn–O"}, "saddle": {"its_unstable_mode_moves_most": "H", "hydrogen": [{"nearest_O_Å": 1.228, "next_O_Å": 1.28, "between_those_O_Å": 2.51, "nearest_O's_metals": "Zn at 2.09 Å (4 O), In at 2.21 Å (6 O), In at 2.34 Å (5 O)", "Bader_charge_e": 0.61}], "atoms_within_3.5_Å_of_the_moving_H_xyz": "H 0.00 0.00 0.00; O 0.40 -0.10 -1.16; O -0.32 0.11 1.24; Zn 1.34 -0.63 2.04; In 0.94 1.99 -1.60; Zn -2.07 -0.70 1.64; O 0.72 2.68 0.36; Zn -1.03 0.16 -2.66; In -0.68 2.20 1.98; In 0.63 -2.28 -2.00; O -3.21 -0.76 0.07; O -2.46 1.22 -1.91; O 2.90 0.47 1.87", "imaginary_wavenumber_cm⁻¹": 1101}, "end": {"hydrogen_is": "a hydroxyl", "hydrogen": [{"nearest_O_Å": 0.995, "next_O_Å": 1.96, "between_those_O_Å": 2.95, "nearest_O's_metals": "Zn at 2.14 Å (4 O), In at 2.25 Å (6 O), In at 2.39 Å (5 O)", "Bader_charge_e": 0.61}]}, "end_over_the_start_eV": {"r²SCAN": 0.32, "HSE06": 0.16, "DD-PBE0": 0.15, "HISS": 0.04, "HSE06, relaxed": 0.14}, "barrier_eV": {"r²SCAN": 0.5, "HSE06": 0.36, "DD-PBE0": 0.37, "HISS": 0.33, "HSE06, relaxed": 0.34}, "barrier's_range_across_methods": {"eV": 0.17, "percent_of_their_mean": 44}, "zero-point_change_eV": -0.07, "rates": {"100 °C": {"prefactor_THz": 93.0, "log10_of_the_rate_per_second": {"r²SCAN": 7.2, "HSE06": 9.0, "DD-PBE0": 9.0, "HISS": 9.5, "HSE06, relaxed": 9.4}, "range_in_decades": 2.3, "H's_rate_over_D's": 5.2}, "250 °C": {"prefactor_THz": 30.0, "log10_of_the_rate_per_second": {"r²SCAN": 8.6, "HSE06": 10.0, "DD-PBE0": 9.9, "HISS": 10.3, "HSE06, relaxed": 10.2}, "range_in_decades": 1.6, "H's_rate_over_D's": 3.3}, "400 °C": {"prefactor_THz": 17.0, "log10_of_the_rate_per_second": {"r²SCAN": 9.5, "HSE06": 10.5, "DD-PBE0": 10.4, "HISS": 10.7, "HSE06, relaxed": 10.7}, "range_in_decades": 1.3, "H's_rate_over_D's": 2.5}}}, {"hop": "the proton moves to another O", "saddles_on_the_way": 1, "H_moves_Å": [1.34], "film's_change": {"furthest_move": "O by 0.32 Å", "bonds_broken": "1 In–O"}, "saddle": {"its_unstable_mode_moves_most": "H", "hydrogen": [{"nearest_O_Å": 1.244, "next_O_Å": 1.28, "between_those_O_Å": 2.5, "nearest_O's_metals": "Zn at 1.97 Å (4 O), In at 2.18 Å (6 O), In at 2.24 Å (6 O)", "Bader_charge_e": 0.61}], "atoms_within_3.5_Å_of_the_moving_H_xyz": "H 0.00 0.00 0.00; O -0.55 -1.10 -0.17; O 0.76 0.96 0.37; Zn 1.12 -2.09 0.16; O -1.57 0.55 1.97; In 0.62 0.40 2.63; Zn -2.45 1.22 0.24; Zn 2.68 0.63 0.15; O -2.04 0.83 -1.67; In -1.89 -1.53 1.49; O 1.02 -1.75 2.20; In -2.27 -1.30 -1.60; In 0.54 3.15 0.16; O 2.94 -1.30 0.11; O -3.39 -0.75 0.17", "imaginary_wavenumber_cm⁻¹": 1232}, "end": {"hydrogen_is": "a hydroxyl", "hydrogen": [{"nearest_O_Å": 0.986, "next_O_Å": 2.08, "between_those_O_Å": 2.96, "nearest_O's_metals": "Zn at 2.03 Å (4 O), In at 2.21 Å (6 O), In at 2.26 Å (6 O)", "Bader_charge_e": 0.61}]}, "end_over_the_start_eV": {"r²SCAN": 0.33, "HSE06": 0.34, "DD-PBE0": 0.35, "HISS": 0.35, "HSE06, relaxed": 0.35}, "barrier_eV": {"r²SCAN": 0.64, "HSE06": 0.71, "DD-PBE0": 0.74, "HISS": 0.86, "HSE06, relaxed": 0.72}, "barrier's_range_across_methods": {"eV": 0.22, "percent_of_their_mean": 30}, "zero-point_change_eV": -0.14, "rates": {"100 °C": {"prefactor_THz": 880.0, "log10_of_the_rate_per_second": {"r²SCAN": 6.3, "HSE06": 5.3, "DD-PBE0": 4.9, "HISS": 3.3, "HSE06, relaxed": 5.2}, "range_in_decades": 3.0, "H's_rate_over_D's": 6.3}, "250 °C": {"prefactor_THz": 170.0, "log10_of_the_rate_per_second": {"r²SCAN": 8.1, "HSE06": 7.3, "DD-PBE0": 7.1, "HISS": 5.9, "HSE06, relaxed": 7.3}, "range_in_decades": 2.1, "H's_rate_over_D's": 3.5}, "400 °C": {"prefactor_THz": 75.0, "log10_of_the_rate_per_second": {"r²SCAN": 9.1, "HSE06": 8.5, "DD-PBE0": 8.3, "HISS": 7.4, "HSE06, relaxed": 8.5}, "range_in_decades": 1.7, "H's_rate_over_D's": 2.7}}}, {"hop": "the proton moves to another O", "saddles_on_the_way": 1, "H_moves_Å": [1.66], "film's_change": {"furthest_move": "O by 0.47 Å", "bonds_broken": "1 In–O"}, "saddle": {"its_unstable_mode_moves_most": "H", "hydrogen": [{"nearest_O_Å": 1.164, "next_O_Å": 1.39, "between_those_O_Å": 2.54, "nearest_O's_metals": "Al at 1.79 Å (4 O), Zn at 2.10 Å (5 O), In at 2.49 Å (6 O)", "Bader_charge_e": 0.63}], "atoms_within_3.5_Å_of_the_moving_H_xyz": "H 0.00 0.00 0.00; O -1.06 -0.14 -0.46; O 1.11 0.31 0.78; Zn -1.92 0.26 1.41; Al -1.69 0.60 -1.97; In 1.04 2.36 1.19; O -0.34 -2.77 0.91; Zn 2.93 -0.25 1.07; O -0.43 1.56 -2.68; O -1.06 2.13 2.04; In -1.86 -2.50 -0.43; O -0.94 -0.43 3.06; O -0.31 3.30 -0.36", "imaginary_wavenumber_cm⁻¹": 900}, "end": {"hydrogen_is": "a hydroxyl", "hydrogen": [{"nearest_O_Å": 0.971, "next_O_Å": 2.62, "between_those_O_Å": 3.42, "nearest_O's_metals": "Al at 1.80 Å (4 O), Zn at 2.19 Å (5 O), In at 2.56 Å (6 O)", "Bader_charge_e": 0.62}]}, "end_over_the_start_eV": {"r²SCAN": 0.61, "HSE06": 0.68, "DD-PBE0": 0.7, "HISS": 0.76, "HSE06, relaxed": 0.66}, "barrier_eV": {"r²SCAN": 1.06, "HSE06": 1.11, "DD-PBE0": 1.16, "HISS": 1.3, "HSE06, relaxed": 1.11}, "barrier's_range_across_methods": {"eV": 0.24, "percent_of_their_mean": 21}, "zero-point_change_eV": -0.16, "rates": {"100 °C": {"prefactor_THz": 5300.0, "log10_of_the_rate_per_second": {"r²SCAN": 1.4, "HSE06": 0.7, "DD-PBE0": 0.1, "HISS": -1.8, "HSE06, relaxed": 0.7}, "range_in_decades": 3.2, "H's_rate_over_D's": 4.9}, "250 °C": {"prefactor_THz": 1200.0, "log10_of_the_rate_per_second": {"r²SCAN": 4.9, "HSE06": 4.3, "DD-PBE0": 3.9, "HISS": 2.6, "HSE06, relaxed": 4.4}, "range_in_decades": 2.3, "H's_rate_over_D's": 3.1}, "400 °C": {"prefactor_THz": 580.0, "log10_of_the_rate_per_second": {"r²SCAN": 6.8, "HSE06": 6.4, "DD-PBE0": 6.1, "HISS": 5.0, "HSE06, relaxed": 6.4}, "range_in_decades": 1.8, "H's_rate_over_D's": 2.4}}}]}, {"charge": "−1", "start": {"hydrogen_is": "H on metal", "hydrogen": [{"nearest_O_Å": 2.313, "its_metals": "Zn at 1.57 Å (4 O), Zn at 1.66 Å (4 O)", "Bader_charge_e": -0.4}]}, "search": "22 relaxations at neighbouring places, 11 NEBs and 18 saddles", "ionising": "It can give electrons to the conduction band, as it becomes a hydroxyl. In r²SCAN the lowest such way found has its top 0.79 eV over the start. That is only an upper bound, and has no rate, since the band lies well over its true edge at this k-point. That way is lower than any hop that was found at this charge, so in r²SCAN it would probably ionise first.", "hops": [{"hop": "H moves among the metals", "saddles_on_the_way": 1, "H_moves_Å": [5.32], "film's_change": {"furthest_move": "O by 0.58 Å", "move_over_0.5_Å": "1 O", "bonds_broken": "1 In–O and 1 Zn–O", "bonds_made": "1 Zn–O"}, "saddle": {"its_unstable_mode_moves_most": "H", "hydrogen": [{"nearest_O_Å": 2.358, "its_metals": "Zn at 1.58 Å (3 O)", "Bader_charge_e": -0.42}], "atoms_within_3.5_Å_of_the_moving_H_xyz": "H 0.00 0.00 0.00; Zn -1.17 -0.31 -1.02; O 1.07 0.72 1.98; O 0.25 0.73 -2.24; O -0.83 -1.60 1.55; Zn 2.28 -0.20 0.74; Al -0.35 -0.19 2.48; O -1.59 2.32 -0.59; O -0.98 -2.40 -1.27; Al -0.22 2.36 -1.70; Zn 2.24 0.18 -2.05; O 2.20 -2.09 0.47; In 0.18 -3.11 0.50; O -1.86 0.73 2.44; O 3.21 1.00 -0.50; Zn -1.79 2.46 1.53; O -3.02 -0.22 -1.62", "imaginary_wavenumber_cm⁻¹": 114}, "end": {"hydrogen_is": "H on metal", "hydrogen": [{"nearest_O_Å": 2.553, "its_metals": "In at 1.79 Å (4 O)", "Bader_charge_e": -0.42}]}, "end_over_the_start_eV": {"r²SCAN": -0.22, "HSE06": -0.14, "DD-PBE0": -0.12, "HISS": -0.04, "HSE06, relaxed": -0.13}, "barrier_eV": {"r²SCAN": 1.01, "HSE06": 1.06, "DD-PBE0": 1.07, "HISS": 1.12, "HSE06, relaxed": 1.03}, "barrier's_range_across_methods": {"eV": 0.11, "percent_of_their_mean": 10}, "zero-point_change_eV": -0.05, "rates": {"100 °C": {"prefactor_THz": 42.0, "log10_of_the_rate_per_second": {"r²SCAN": -0.1, "HSE06": -0.7, "DD-PBE0": -0.8, "HISS": -1.5, "HSE06, relaxed": -0.3}, "range_in_decades": 1.4, "H's_rate_over_D's": 1.4}, "250 °C": {"prefactor_THz": 32.0, "log10_of_the_rate_per_second": {"r²SCAN": 3.7, "HSE06": 3.3, "DD-PBE0": 3.2, "HISS": 2.7, "HSE06, relaxed": 3.5}, "range_in_decades": 1.0, "H's_rate_over_D's": 1.3}, "400 °C": {"prefactor_THz": 28.0, "log10_of_the_rate_per_second": {"r²SCAN": 5.9, "HSE06": 5.5, "DD-PBE0": 5.4, "HISS": 5.1, "HSE06, relaxed": 5.7}, "range_in_decades": 0.8, "H's_rate_over_D's": 1.2}}}, {"hop": "from H on metal to a hydroxyl", "saddles_on_the_way": 1, "H_moves_Å": [1.75], "film's_change": {"furthest_move": "Zn by 1.29 Å", "move_over_0.5_Å": "1 Zn", "bonds_broken": "2 Zn–O"}, "saddle": {"its_unstable_mode_moves_most": "H", "hydrogen": [{"nearest_O_Å": 1.315, "next_O_Å": 2.66, "between_those_O_Å": 3.23, "nearest_O's_metals": "In at 2.18 Å (6 O), In at 2.21 Å (5 O), In at 2.24 Å (6 O)", "its_metals": "Zn at 1.67 Å (3 O), Zn at 1.94 Å (4 O), In at 2.38 Å (6 O)", "Bader_charge_e": 0.03}], "atoms_within_3.5_Å_of_the_moving_H_xyz": "H 0.00 0.00 0.00; O 0.20 -1.13 0.63; Zn 0.61 1.34 0.80; Zn -0.01 1.09 -1.60; In 1.15 -1.59 -1.35; O -0.50 -0.76 -2.50; In -1.84 -1.90 0.67; O -2.73 0.10 1.15; O -0.87 2.14 1.94; O 1.90 0.05 -2.35; In 2.12 -1.37 1.70; O 2.19 0.75 2.10; O -1.93 1.87 -1.76; O 1.89 2.66 0.15; O -0.96 -3.01 -0.98; Zn -3.19 0.78 -0.77; O -2.94 -1.20 -1.15; Al -1.72 -1.94 -2.18; O 2.90 -1.76 -0.21", "imaginary_wavenumber_cm⁻¹": 1280}, "end": {"hydrogen_is": "a hydroxyl", "hydrogen": [{"nearest_O_Å": 0.987, "next_O_Å": 2.94, "between_those_O_Å": 3.68, "nearest_O's_metals": "In at 2.26 Å (5 O), In at 2.29 Å (6 O), In at 2.32 Å (6 O)", "Bader_charge_e": 0.49}], "trapped_electrons": {"of_the_highest_filled_level": "Zn with 2 O has 19% (and gains 0.60 e), Zn with 4 O has 15% (and gains 0.39 e)", "closest_of_those_metals": "Zn–Zn at 2.28 Å, against 2.79 in the perfect film"}}, "end_over_the_start_eV": {"r²SCAN": 0.76, "HSE06": 0.8, "DD-PBE0": 0.85, "HISS": 1.04, "HSE06, relaxed": 0.78}, "barrier_eV": {"r²SCAN": 1.32, "HSE06": 1.35, "DD-PBE0": 1.39, "HISS": 1.54, "HSE06, relaxed": 1.35}, "barrier's_range_across_methods": {"eV": 0.22, "percent_of_their_mean": 16}, "zero-point_change_eV": -0.08, "rates": {"100 °C": {"prefactor_THz": 1000.0, "log10_of_the_rate_per_second": {"HSE06": -3.2, "DD-PBE0": -3.7, "HISS": -5.8, "HSE06, relaxed": -3.2}, "range_in_decades": 2.6, "H's_rate_over_D's": 4.5}, "250 °C": {"prefactor_THz": 300.0, "log10_of_the_rate_per_second": {"HSE06": 1.5, "DD-PBE0": 1.1, "HISS": -0.3, "HSE06, relaxed": 1.5}, "range_in_decades": 1.8, "H's_rate_over_D's": 2.4}, "400 °C": {"prefactor_THz": 190.0, "log10_of_the_rate_per_second": {"HSE06": 4.2, "DD-PBE0": 3.9, "HISS": 2.8, "HSE06, relaxed": 4.2}, "range_in_decades": 1.4, "H's_rate_over_D's": 1.9}}, "notes": ["At the saddle, in r²SCAN, the highest filled level lies over the conduction edge or within 0.3 eV of it, so in a larger cell the band may take its electrons.", "At the end, in r²SCAN, the highest filled level lies over the conduction edge or within 0.3 eV of it, so in a larger cell the band may take its electrons."]}]}], "note_on_the_runs": "A run of rough relaxations has up to four, with the time of all and the steps of the longest.", "run_times": ["rough r²SCAN relaxations of a search, in our DFT code, 10 runs (155 atoms): 173 to 1,019 s each on 4 vCPUs (AMD EPYC, Intel Xeon).", "rough r²SCAN bands, with their saddles and descents, in our DFT code, 44 runs (155 atoms): 264 to 7,959 s each on 4 vCPUs (AMD EPYC, Intel Xeon).", "r²SCAN saddle search and single point, in our DFT code, 6 runs (155 atoms): 256 to 561 s each on 8 vCPUs (AMD EPYC, Intel Xeon).", "single points in HSE06, DD-PBE0, HISS, with the search for lower states, in our DFT code, 10 runs (155 atoms): 38 to 106 s each on one H100.", "HSE06 saddle search and single point, in our DFT code, 5 runs (155 atoms): 30 to 44 s each on one H100.", "r²SCAN relaxation and single point, in our DFT code, 5 runs (155 atoms): 213 to 721 s each on 8 vCPUs (AMD EPYC, Intel Xeon).", "HSE06 relaxation and single point, in our DFT code, 5 runs (155 atoms): 22 to 32 s each on one H100.", "the whole cell's rough r²SCAN force constants, by finite differences, in our DFT code, 7 runs (155 atoms): 151 to 192 s each on one H100."]}